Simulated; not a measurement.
{"formula": "C16H20Gd2O20S2", "space_group": "P-1", "property": "band gap and magnetic moments under pressure", "method": {"name": "r²SCAN+rVV10, from cells of slightly less and more volume with the shape and atoms relaxed, at 0 K", "program": "dft", "known_error": "In our tests of r²SCAN on nine mostly stiff crystals without moments, the gap's dE/d ln V was on average 1.0 eV from the measured one and its dE/dP 7 meV per GPa, though a soft crystal's error per GPa can be many times that, and those tests say nothing of a magnet's slopes."}, "notes": ["Its molecules, chains or layers are only weakly bound to one another, so the modulus, and any slope per GPa, is rough.", "The remaining notes are on the crystal's structure and ground state.", "The gap in r²SCAN+rVV10 is typically 20 to 30% too narrow, by our tests.", "r²SCAN+rVV10 can choose the wrong magnetic order, or give one to a crystal that really has none."], "caution": "The crystal's structure or ground state is in some doubt; see the notes after the results.", "structure": {"cell": {"a": 7.654, "b": 8.547, "c": 10.277, "alpha": 71.01, "beta": 87.17, "gamma": 68.71}, "sites": [["Gd", "2i", 0.1697, 0.2243, 0.1084], ["H", "2i", 0.2212, 0.2408, 0.6343], ["H", "2i", 0.2581, 0.8314, 0.4022], ["H", "2i", 0.2687, 0.3361, 0.3848], ["H", "2i", 0.2871, 0.6328, 0.2696], ["H", "2i", 0.2561, 0.5518, 0.0697], ["H", "2i", 0.3003, 0.0399, 0.4262], ["H", "2i", 0.4495, 0.3885, 0.1329], ["H", "2i", 0.4319, 0.8799, 0.9722], ["H", "2i", 0.425, 0.0525, 0.8605], ["H", "2i", 0.4685, 0.0769, 0.344], ["C", "2i", 0.0883, 0.9158, 0.0324], ["C", "2i", 0.1765, 0.417, 0.8079], ["C", "2i", 0.2081, 0.4841, 0.6593], ["C", "2i", 0.2171, 0.6524, 0.5924], ["C", "2i", 0.2292, 0.3706, 0.5832], ["C", "2i", 0.2463, 0.7041, 0.4529], ["C", "2i", 0.2552, 0.424, 0.4433], ["C", "2i", 0.2641, 0.5905, 0.3782], ["O", "2i", 0.0212, 0.8803, 0.7153], ["O", "2i", 0.0578, 0.5148, 0.8657], ["O", "2i", 0.0877, 0.7738, 0.0223], ["O", "2i", 0.2177, 0.935, 0.0887], ["O", "2i", 0.2674, 0.2555, 0.8752], ["O", "2i", 0.2936, 0.9233, 0.6023], ["O", "2i", 0.3173, 0.4224, 0.102], ["O", "2i", 0.3394, 0.0847, 0.3338], ["O", "2i", 0.3339, 0.6739, 0.8144], ["O", "2i", 0.5101, 0.0768, 0.111], ["S", "2i", 0.2175, 0.7924, 0.6879]], "relaxed_in": "r²SCAN+rVV10", "starting_structure": "a measured one from the Crystallography Open Database"}, "values": {"gap_slope_with_pressure_meV_per_GPa": -55.2, "gap_slope_with_log_volume_eV": 1.54, "least_direct_gap_slope_with_log_volume_eV": 1.37, "log_moment_slope_with_log_volume": 0.0, "hydrostatic_bulk_modulus_GPa": 27.9}, "ground_state": {"method": "r²SCAN+rVV10", "program": "dft", "energy_above_hull_meV_per_atom": 116, "band_gap_eV": 3.78, "magnetic_order": "ferromagnetic", "kind_of_order_is_decided_in_this_method": false}, "notes_on_the_results": {"notes": ["With 2% less and more volume (steps of 0.02 in ln V), and the shape and atoms relaxed, in the same magnetic order, the pressure changes by +0.59 and −0.52 GPa, which is a bulk modulus of 27.9 GPa. Each 1% of volume changes a by 0.37%, b by 0.16% and c by 0.44%, and the angles too.", "The r²SCAN+rVV10 gap changes by −30 meV when squeezed and by +32 meV when stretched, so dE/d ln V is 1.54 eV and dE/dP is −55.2 meV per GPa.", "The least direct gap changes by −28 meV when squeezed and by +27 meV when stretched, so its dE/d ln V is 1.37 eV and its dE/dP is −49.3 meV per GPa.", "The integral of the spin density's size, which is 0.24 μB per atom, changes by 0.00% when squeezed and by 0.00% when stretched, so d ln m/d ln V is 0.00. The net moment doesn't change.", "The remaining notes are on the crystal's structure and ground state.", "Its volume ends 5% smaller than in the measured structure from which it began. The calculation leaves out thermal and zero-point expansion.", "The magnetic order is undecided, since the lowest states are too close to rank with confidence."]}, "run_times": {"this_property": ["r²SCAN+rVV10 relaxation in a fixed cell, 11 runs (60 atoms, 72 k-points, spin-polarised): from 62 s (1 step) to 5.8 min (8 steps) on 16 vCPUs (AMD EPYC), summing to 38 min.", "r²SCAN+rVV10 single point with band energies, 3 runs (60 atoms, 72 k-points, spin-polarised): from 74 s (bands at 38 k-points) to 84 s (bands at 54 k-points) on 16 vCPUs (AMD EPYC), summing to 4.0 min.", "Together these used 11 vCPU-hours."]}}